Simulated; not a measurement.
{"formula": "HfNbSi", "space_group": "P4/nmm", "property": "plasma frequency and Fermi velocity", "method": {"name": "r²SCAN", "program": "The DFT code and BoltzTraP2 26.3.1", "known_error": "In our tests on 28 metals, its plasma frequencies missed the measured ones by 13% in the median and were mostly too high, most of all in the magnets Fe and FeSn, at 1.7 and 2.6 times the measured."}, "notes": ["BoltzTraP2 interpolated the bands from 450 irreducible k-points. The sums over the Fermi surface are at 300 K, without spin–orbit coupling. The plasma frequency is Drude's, unscreened. All electrons are taken to have one mean free path λ, which isn't calculated. Correlations that make electrons heavier are left out."], "caution": "The crystal's structure or ground state is in some doubt; see the notes after the results.", "structure": {"origin_choice": 2, "cell": {"a": 3.794, "c": 7.388}, "sites": [["Hf", "2c", 0.25, 0.25, 0.3639], ["Nb", "2a", 0.75, 0.25, 0], ["Si", "2c", 0.25, 0.25, 0.7366]], "relaxed_in": "r²SCAN", "starting_structure": "a calculated one, made by putting other elements into a structure from the Materials Project or the Crystallography Open Database and relaxing it with the learned potential PET-OMat"}, "values": {"plasma_frequency_eV": 4.36, "rms_fermi_velocity_1e5_m_per_s": 5.63, "resistivity_times_mean_free_path_1e-16_ohm_m2": 16.1, "lowest_plasma_frequency_eV": 3.19, "highest_plasma_frequency_eV": 4.83, "resistivity_times_mean_free_path_along_best_axis_1e-16_ohm_m2": 13.9, "resistivity_times_mean_free_path_along_worst_axis_1e-16_ohm_m2": 23.6}, "ground_state": {"method": "r²SCAN", "program": "dft", "energy_above_hull_meV_per_atom": 31, "magnetic_order": "none"}, "notes_on_the_results": {"notes": ["The plasma frequency is 4.83 eV in the ab plane and 3.19 along c, with a root mean square of 4.36. On their own k-mesh, these sums have 0.41 states per eV and atom at the Fermi level.", "The resistivity times λ is 13.9 × 10⁻¹⁶ Ω m² in the ab plane and 23.6 along c, with a harmonic mean of 16.1.", "The remaining notes are on the crystal's structure and ground state.", "The crystal lies 31 meV per atom above another structure of this formula, one from OQMD in space group Pnma."]}, "run_times": {"this_property": ["r²SCAN single point with band energies, 4 runs (6 atoms, 432 k-points): from 10 s (bands at 75 k-points) to 41 s (bands at 320 k-points) on 4 vCPUs (Intel Xeon), summing to 95 s.", "r²SCAN single point with band energies (6 atoms, 432 k-points, bands at 450 k-points): 7 s on 16 vCPUs (AMD EPYC).", "BoltzTraP2, band interpolation and Boltzmann transport, 3 runs (6 atoms, 5 bands): from 6 s (75 irreducible k-points) to 7 s (450 irreducible k-points) on 4 vCPUs (Intel Xeon), summing to 19 s.", "Together these used 9.5 vCPU-minutes."]}}